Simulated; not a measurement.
{"formula": "YRuZn", "space_group": "Pnma", "property": "Bader charges", "method": {"name": "r²SCAN, with Bader's analysis of the density", "program": "our DFT code", "known_error": "In our tests on over 100 crystals, our DFT code's and VASP's mean charges of an element differed by 0.01 e in the median, and by about 0.3 e at most, in perchlorates, where our DFT code's match a calculation with all the electrons."}, "notes": ["A Bader charge is not an oxidation state: in a salt it's usually smaller, and in an alloy it also counts how the atoms share the space.", "Our own script averages the atoms' charges, and gives any maximum of the density on a bond between two like atoms of a non-metal or metalloid to those atoms.", "Electrons between the atoms, as in an electride, count as an atom's unless the density has a maximum there."], "values": {"mean_charges_e": {"Y": 1.59, "Ru": -1.41, "Zn": -0.19}, "mean_basin_volumes_Å3": {"Y": 15.2, "Ru": 24.4, "Zn": 16.1}}, "structure": {"cell": {"a": 6.944, "b": 4.069, "c": 7.886}, "sites": [["Y", "4c", 0.0226, 0.25, 0.1834], ["Ru", "4c", 0.274, 0.25, 0.8775], ["Zn", "4c", 0.1511, 0.25, 0.5656]], "relaxed_in": "r²SCAN", "starting_structure": "a calculated one from the Alexandria database"}, "ground_state": {"method": "r²SCAN", "program": "our DFT code", "energy_above_hull_meV_per_atom": 67, "magnetic_order": "none"}, "run_times": {"this_property": ["Our DFT code, r²SCAN single point with Bader charges (12 atoms, 400 k-points): 26 s on 16 vCPUs (Intel Xeon)."]}}